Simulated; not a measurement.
{"material": "monolayer PtS₂ on Sb(0001)", "family": "contacts to monolayer semiconductors", "design": {"channel": "PtS2", "contact": "Sb", "face": null}, "system": "monolayer PtS₂ on Sb(0001)", "channel": "PtS₂", "contact": "Sb", "contact_structure": "arsenic type", "contact_face": "(0001)", "method": "One unstrained sheet on a slab of the contact, relaxed in r²SCAN+rVV10 by our DFT code, with 0.1 eV of Gaussian smearing, from a structure that the learned potential PET-MAD had chosen and relaxed. The free sheet's HSE06 band edges, with spin–orbit shifts from r²SCAN in VASP, are placed by the electrostatic potential at the sheet's innermost atoms. The values are the cells' weighted mean.", "check_against_measurements": {"summary": "Against published spectra of 18 monolayers on clean conductors (such as those of Bruix et al.), hole barriers were 0.20 eV off (root mean square, and 0.64 at worst), and the change from one channel to another 0.13 eV off, while three monolayer transistors' electron barriers (Xing et al. and Liu et al.) were 0.16 to 0.63 eV under the calculated ones. The change from one contact to another is much less sure: in those spectra it was 0.23 eV off, no better than predicting no change (0.20), and in devices, mostly of thicker flakes that were calculated as one sheet, it was 0.34 eV off against 0.42, a gain that rests on one laboratory's series, with only 5 of 14 large calculated changes measured at half their size or more. One more measured contact gave no result, as its relaxation didn't settle. A later comparison, with one spectrum each of MoSSe, WSSe, PtTe₂, phosphorene, arsenene and PbI₂ (such as that of Sakano et al.), was worse: their hole barriers were 0.38 eV off (0.73 for phosphorene), and a change of channel 0.41 eV, against 0.73 for predicting none. Beyond those, only the dichalcogenides of Mo and W, PtSe₂, InSe and GaSe were compared. The other properties, the metallic compounds and most of the other contacts weren't.", "properties": {"electron barrier": {"bar": "missed, with an error of 0.23 eV in a change of contact in spectra, against 0.20 for predicting no change, though it met the bar in devices and, over all the spectra, for a change of channel", "least_change_taken_as_resolved": "0.45 eV"}, "hole barrier": {"bar": "missed, with an error of 0.23 eV in a change of contact in spectra, against 0.20 for predicting no change, though it met the bar in devices and, over all the spectra, for a change of channel", "least_change_taken_as_resolved": "0.45 eV"}}, "failed": {"a barrier's change between two contacts, against spectra": "an error in a change of 0.23 eV, against a bar of 0.40 and 0.20 for predicting no change, though it beat that against devices"}}, "limits": "This is an ideal, clean and static contact to an undoped sheet, unlike a metal that is evaporated straight onto one. The free sheet's edges are moved rigidly, which leaves out the contact's screening of the gap and the mixing of their states. Barriers read from transistors can be far lower. Only pure Fe, Co and Ni have spin, and no charge density wave is looked for, though a contact's free top layer can relax into one. The sheet can shift one thin slab's work function by up to about 0.3 eV.", "definitions": "The electron barrier is the sheet's conduction edge less the Fermi level, and the hole barrier the Fermi level less its valence edge. The spacing is between the two facing planes of atoms. The work of separation parts the two without letting either relax.", "free_sheet": {"structure": "1T", "lattice_A": [3.523, 3.523], "ionisation_energy_eV": 6.964, "electron_affinity_eV": 4.313}, "values": {"electron_barrier_eV": 0.429, "hole_barrier_eV": 2.221, "work_function_of_slab_underside_eV": 4.131, "vacuum_level_change_on_adding_sheet_eV": 0.608, "rigid_work_of_separation_J_per_m2": 0.263, "spacing_between_outer_planes_A": 3.284}, "cells": [{"contact_thickness": "6 planes", "contact_strains": [-0.0215, -0.0215], "area_A2": 139.76, "weight": 0.5, "values": {"electron_barrier_eV": 0.425, "hole_barrier_eV": 2.225, "work_function_of_slab_underside_eV": 4.126, "vacuum_level_change_on_adding_sheet_eV": 0.609, "rigid_work_of_separation_J_per_m2": 0.258, "spacing_between_outer_planes_A": 3.299}, "largest_force_eV_per_A": 0.006, "structure_from_learned_potential": {"cell_A": [[-3.523, 12.205, 0.0], [-8.808, -9.154, 0.0], [0.0, 0.0, 29.165]], "symbols": ["Pt", "S", "S", "Pt", "S", "S", "Pt", "S", "S", "Pt", "S", "S", "Pt", "S", "S", "Pt", "S", "S", "Pt", "S", "S", "Pt", "S", "S", "Pt", "S", "S", "Pt", "S", "S", "Pt", "S", "S", "Pt", "S", "S", "Pt", "S", "S", "Sb", "Sb", "Sb", "Sb", "Sb", "Sb", "Sb", "Sb", "Sb", "Sb", "Sb", "Sb", "Sb", "Sb", "Sb", "Sb", "Sb", "Sb", "Sb", "Sb", "Sb", "Sb", "Sb", "Sb", "Sb", "Sb", "Sb", "Sb", "Sb", "Sb", "Sb", "Sb", "Sb", "Sb", "Sb", "Sb", "Sb", "Sb", "Sb", "Sb", "Sb", "Sb", "Sb", "Sb", "Sb", "Sb", "Sb", "Sb", "Sb", "Sb", "Sb", "Sb", "Sb", "Sb"], "positions_A": [[-12.919, -2.062, 20.918], [-12.956, -0.011, 22.164], [-11.159, -1.032, 19.724], [-14.692, 0.989, 20.851], [-14.693, 3.042, 22.078], [-12.927, 1.983, 19.628], [-16.444, 4.053, 20.809], [-16.444, 6.077, 22.08], [-14.681, 5.081, 19.562], [-11.171, 1.006, 20.917], [-11.162, 3.081, 22.103], [-9.44, 1.994, 19.626], [-12.924, 4.051, 20.819], [-12.894, 6.075, 22.079], [-11.176, 5.071, 19.55], [-14.668, 7.102, 20.854], [-14.669, 9.11, 22.165], [-12.92, 8.171, 19.628], [-9.405, 4.058, 20.809], [-9.398, 6.088, 22.053], [-7.627, 5.057, 19.551], [-11.151, 7.107, 20.811], [-11.122, 9.12, 22.106], [-9.391, 8.138, 19.552], [-12.911, 10.164, 20.918], [-12.902, 12.219, 22.165], [-11.188, 11.197, 19.632], [-5.871, 4.051, 20.82], [-5.911, 6.066, 22.105], [-4.078, 5.084, 19.632], [-7.637, 7.094, 20.809], [-7.66, 9.122, 22.079], [-5.833, 8.097, 19.625], [-9.397, 10.159, 20.822], [-9.388, 12.198, 22.08], [-7.631, 11.167, 19.562], [-11.165, 13.221, 20.854], [-11.163, 15.272, 22.079], [-9.408, 14.223, 19.563], [-2.354, 8.134, 16.527], [-5.33, 5.082, 16.561], [-1.212, 4.017, 16.569], [-8.168, 2.026, 16.57], [-4.114, 1.012, 16.523], [0.014, 0.027, 16.561], [-7.031, -2.073, 16.564], [-6.489, 9.197, 16.567], [-9.4, 6.098, 16.626], [-9.948, 3.732, 15.028], [-4.122, 9.85, 15.005], [-8.787, -0.352, 15.009], [-7.08, 6.804, 15.023], [-2.959, 5.741, 15.008], [-7.651, -4.451, 15.028], [-5.864, 2.718, 14.963], [-1.762, 1.674, 14.963], [-4.718, -1.357, 14.963], [-10.57, 1.356, 12.566], [-4.698, 7.459, 12.566], [-9.395, -2.712, 12.566], [-7.634, 4.407, 12.566], [-3.523, 3.39, 12.566], [-8.221, -6.781, 12.566], [-6.459, 0.339, 12.566], [-2.349, -0.678, 12.566], [-5.285, -3.729, 12.566], [-5.872, -6.102, 11.016], [-8.808, -9.154, 11.016], [-8.221, 2.034, 11.016], [-2.936, -3.051, 11.016], [-11.157, -1.017, 11.016], [-7.047, -2.034, 11.016], [-5.285, 5.085, 11.016], [-9.983, -5.085, 11.016], [-4.11, 1.017, 11.016], [-9.983, 3.729, 8.55], [-4.11, 9.832, 8.55], [-8.808, -0.339, 8.55], [-7.047, 6.781, 8.55], [-2.936, 5.764, 8.55], [-7.634, -4.407, 8.55], [-5.872, 2.712, 8.55], [-1.762, 1.695, 8.55], [-4.698, -1.356, 8.55], [-5.285, -3.729, 7.0], [-8.221, -6.781, 7.0], [-7.634, 4.407, 7.0], [-2.349, -0.678, 7.0], [-10.57, 1.356, 7.0], [-6.459, 0.339, 7.0], [-4.698, 7.459, 7.0], [-9.395, -2.712, 7.0], [-3.523, 3.39, 7.0]]}, "structure_after_dft": {"cell_A": [[-3.523, 12.205, 0.0], [-8.808, -9.154, 0.0], [0.0, 0.0, 29.165]], "symbols": ["Pt", "S", "S", "Pt", "S", "S", "Pt", "S", "S", "Pt", "S", "S", "Pt", "S", "S", "Pt", "S", "S", "Pt", "S", "S", "Pt", "S", "S", "Pt", "S", "S", "Pt", "S", "S", "Pt", "S", "S", "Pt", "S", "S", "Pt", "S", "S", "Sb", "Sb", "Sb", "Sb", "Sb", "Sb", "Sb", "Sb", "Sb", "Sb", "Sb", "Sb", "Sb", "Sb", "Sb", "Sb", "Sb", "Sb", "Sb", "Sb", "Sb", "Sb", "Sb", "Sb", "Sb", "Sb", "Sb", "Sb", "Sb", "Sb", "Sb", "Sb", "Sb", "Sb", "Sb", "Sb", "Sb", "Sb", "Sb", "Sb", "Sb", "Sb", "Sb", "Sb", "Sb", "Sb", "Sb", "Sb", "Sb", "Sb", "Sb", "Sb", "Sb", "Sb"], "positions_A": [[-12.922, -2.058, 21.012], [-12.95, -0.014, 22.253], [-11.161, -1.035, 19.799], [-14.689, 0.992, 20.956], [-14.693, 3.039, 22.183], [-12.924, 1.986, 19.724], [-16.446, 4.052, 20.92], [-16.446, 6.076, 22.184], [-14.682, 5.077, 19.676], [-11.168, 1.003, 21.011], [-11.162, 3.069, 22.2], [-9.432, 1.995, 19.721], [-12.924, 4.052, 20.929], [-12.899, 6.077, 22.181], [-11.174, 5.067, 19.662], [-14.675, 7.103, 20.958], [-14.674, 9.113, 22.255], [-12.925, 8.16, 19.723], [-9.405, 4.056, 20.916], [-9.399, 6.086, 22.156], [-7.629, 5.059, 19.662], [-11.155, 7.106, 20.918], [-11.13, 9.121, 22.202], [-9.395, 8.134, 19.663], [-12.917, 10.159, 21.013], [-12.908, 12.211, 22.254], [-11.188, 11.188, 19.727], [-5.876, 4.051, 20.929], [-5.906, 6.068, 22.201], [-4.086, 5.083, 19.726], [-7.639, 7.096, 20.916], [-7.656, 9.121, 22.18], [-5.841, 8.103, 19.72], [-9.399, 10.155, 20.93], [-9.391, 12.194, 22.184], [-7.633, 11.166, 19.676], [-11.166, 13.214, 20.958], [-11.166, 15.264, 22.18], [-9.408, 14.221, 19.676], [-2.348, 8.138, 16.361], [-5.305, 5.085, 16.404], [-1.202, 4.038, 16.406], [-8.181, 2.026, 16.407], [-4.11, 1.017, 16.401], [0.008, 0.017, 16.404], [-7.035, -2.051, 16.403], [-6.471, 9.192, 16.407], [-9.396, 6.102, 16.452], [-9.957, 3.734, 14.879], [-4.116, 9.854, 14.846], [-8.786, -0.345, 14.846], [-7.064, 6.801, 14.879], [-2.952, 5.749, 14.846], [-7.642, -4.432, 14.879], [-5.86, 2.714, 14.834], [-1.767, 1.684, 14.832], [-4.704, -1.346, 14.832], [-10.57, 1.356, 12.478], [-4.698, 7.459, 12.478], [-9.395, -2.712, 12.478], [-7.634, 4.407, 12.478], [-3.523, 3.39, 12.478], [-8.221, -6.781, 12.478], [-6.459, 0.339, 12.478], [-2.349, -0.678, 12.478], [-5.285, -3.729, 12.478], [-5.872, -6.102, 10.94], [-8.808, -9.154, 10.94], [-8.221, 2.034, 10.94], [-2.936, -3.051, 10.94], [-11.157, -1.017, 10.94], [-7.047, -2.034, 10.94], [-5.285, 5.085, 10.94], [-9.983, -5.085, 10.94], [-4.11, 1.017, 10.94], [-9.983, 3.729, 8.562], [-4.11, 9.832, 8.562], [-8.808, -0.339, 8.562], [-7.047, 6.781, 8.562], [-2.936, 5.764, 8.562], [-7.634, -4.407, 8.562], [-5.872, 2.712, 8.562], [-1.762, 1.695, 8.562], [-4.698, -1.356, 8.562], [-5.285, -3.729, 7.013], [-8.221, -6.781, 7.013], [-7.634, 4.407, 7.013], [-2.349, -0.678, 7.013], [-10.57, 1.356, 7.013], [-6.459, 0.339, 7.013], [-4.698, 7.459, 7.013], [-9.395, -2.712, 7.013], [-3.523, 3.39, 7.013]]}}, {"contact_thickness": "8 planes", "contact_strains": [-0.0215, -0.0215], "area_A2": 139.76, "weight": 0.5, "values": {"electron_barrier_eV": 0.432, "hole_barrier_eV": 2.218, "work_function_of_slab_underside_eV": 4.136, "vacuum_level_change_on_adding_sheet_eV": 0.606, "rigid_work_of_separation_J_per_m2": 0.268, "spacing_between_outer_planes_A": 3.269}, "largest_force_eV_per_A": 0.007, "structure_from_learned_potential": {"cell_A": [[-3.523, 12.205, 0.0], [-8.808, -9.154, 0.0], [0.0, 0.0, 33.177]], "symbols": ["Pt", "S", "S", "Pt", "S", "S", "Pt", "S", "S", "Pt", "S", "S", "Pt", "S", "S", "Pt", "S", "S", "Pt", "S", "S", "Pt", "S", "S", "Pt", "S", "S", "Pt", "S", "S", "Pt", "S", "S", "Pt", "S", "S", "Pt", "S", "S", "Sb", "Sb", "Sb", "Sb", "Sb", "Sb", "Sb", "Sb", "Sb", "Sb", "Sb", "Sb", "Sb", "Sb", "Sb", "Sb", "Sb", "Sb", "Sb", "Sb", "Sb", "Sb", "Sb", "Sb", "Sb", "Sb", "Sb", "Sb", "Sb", "Sb", "Sb", "Sb", "Sb", "Sb", "Sb", "Sb", "Sb", "Sb", "Sb", "Sb", "Sb", "Sb", "Sb", "Sb", "Sb", "Sb", "Sb", "Sb", "Sb", "Sb", "Sb", "Sb", "Sb", "Sb", "Sb", "Sb", "Sb", "Sb", "Sb", "Sb", "Sb", "Sb", "Sb", "Sb", "Sb", "Sb", "Sb", "Sb", "Sb", "Sb", "Sb", "Sb"], "positions_A": [[-12.92, -2.05, 24.93], [-12.957, 0.002, 26.176], [-11.161, -1.02, 23.736], [-14.693, 1.001, 24.864], [-14.695, 3.054, 26.091], [-12.929, 1.995, 23.642], [-16.445, 4.065, 24.821], [-16.444, 6.089, 26.092], [-14.682, 5.092, 23.575], [-11.172, 1.018, 24.929], [-11.163, 3.093, 26.116], [-9.442, 2.007, 23.638], [-12.925, 4.063, 24.832], [-12.895, 6.088, 26.091], [-11.178, 5.083, 23.563], [-14.668, 7.114, 24.866], [-14.669, 9.122, 26.177], [-12.922, 8.183, 23.639], [-9.406, 4.07, 24.821], [-9.399, 6.1, 26.065], [-7.628, 5.069, 23.564], [-11.152, 7.119, 24.822], [-11.123, 9.132, 26.118], [-9.391, 8.15, 23.565], [-12.912, 10.176, 24.929], [-12.903, 12.231, 26.176], [-11.188, 11.21, 23.643], [-5.872, 4.063, 24.833], [-5.912, 6.078, 26.118], [-4.079, 5.096, 23.644], [-7.638, 7.106, 24.822], [-7.661, 9.134, 26.092], [-5.834, 8.109, 23.638], [-9.398, 10.171, 24.834], [-9.39, 12.21, 26.092], [-7.632, 11.179, 23.575], [-11.166, 13.233, 24.866], [-11.164, 15.284, 26.091], [-9.408, 14.235, 23.576], [-2.354, 8.134, 20.537], [-5.329, 5.084, 20.571], [-1.21, 4.019, 20.579], [-8.168, 2.028, 20.578], [-4.113, 1.014, 20.534], [0.016, 0.028, 20.572], [-7.031, -2.071, 20.574], [-6.488, 9.199, 20.576], [-9.399, 6.101, 20.633], [-9.947, 3.734, 19.034], [-4.12, 9.852, 19.013], [-8.788, -0.351, 19.015], [-7.078, 6.806, 19.029], [-2.959, 5.742, 19.015], [-7.651, -4.448, 19.034], [-5.863, 2.719, 18.97], [-1.761, 1.675, 18.972], [-4.718, -1.354, 18.971], [-10.57, 1.356, 16.591], [-4.698, 7.459, 16.591], [-9.395, -2.712, 16.591], [-7.634, 4.407, 16.591], [-3.523, 3.39, 16.591], [-8.221, -6.781, 16.591], [-6.459, 0.339, 16.591], [-2.349, -0.678, 16.591], [-5.285, -3.729, 16.591], [-5.872, -6.102, 15.041], [-8.808, -9.154, 15.041], [-8.221, 2.034, 15.041], [-2.936, -3.051, 15.041], [-11.157, -1.017, 15.041], [-7.047, -2.034, 15.041], [-5.285, 5.085, 15.041], [-9.983, -5.085, 15.041], [-4.11, 1.017, 15.041], [-9.983, 3.729, 12.555], [-4.11, 9.832, 12.555], [-8.808, -0.339, 12.555], [-7.047, 6.781, 12.555], [-2.936, 5.764, 12.555], [-7.634, -4.407, 12.555], [-5.872, 2.712, 12.555], [-1.762, 1.695, 12.555], [-4.698, -1.356, 12.555], [-5.285, -3.729, 11.005], [-8.221, -6.781, 11.005], [-7.634, 4.407, 11.005], [-2.349, -0.678, 11.005], [-10.57, 1.356, 11.005], [-6.459, 0.339, 11.005], [-4.698, 7.459, 11.005], [-9.395, -2.712, 11.005], [-3.523, 3.39, 11.005], [-5.872, -6.102, 8.552], [-8.808, -9.154, 8.552], [-8.221, 2.034, 8.552], [-2.936, -3.051, 8.552], [-11.157, -1.017, 8.552], [-7.047, -2.034, 8.552], [-5.285, 5.085, 8.552], [-9.983, -5.085, 8.552], [-4.11, 1.017, 8.552], [-4.698, -1.356, 7.0], [-7.634, -4.407, 7.0], [-7.047, 6.781, 7.0], [-1.762, 1.695, 7.0], [-9.983, 3.729, 7.0], [-5.872, 2.712, 7.0], [-4.11, 9.832, 7.0], [-8.808, -0.339, 7.0], [-2.936, 5.764, 7.0]]}, "structure_after_dft": {"cell_A": [[-3.523, 12.205, 0.0], [-8.808, -9.154, 0.0], [0.0, 0.0, 33.177]], "symbols": ["Pt", "S", "S", "Pt", "S", "S", "Pt", "S", "S", "Pt", "S", "S", "Pt", "S", "S", "Pt", "S", "S", "Pt", "S", "S", "Pt", "S", "S", "Pt", "S", "S", "Pt", "S", "S", "Pt", "S", "S", "Pt", "S", "S", "Pt", "S", "S", "Sb", "Sb", "Sb", "Sb", "Sb", "Sb", "Sb", "Sb", "Sb", "Sb", "Sb", "Sb", "Sb", "Sb", "Sb", "Sb", "Sb", "Sb", "Sb", "Sb", "Sb", "Sb", "Sb", "Sb", "Sb", "Sb", "Sb", "Sb", "Sb", "Sb", "Sb", "Sb", "Sb", "Sb", "Sb", "Sb", "Sb", "Sb", "Sb", "Sb", "Sb", "Sb", "Sb", "Sb", "Sb", "Sb", "Sb", "Sb", "Sb", "Sb", "Sb", "Sb", "Sb", "Sb", "Sb", "Sb", "Sb", "Sb", "Sb", "Sb", "Sb", "Sb", "Sb", "Sb", "Sb", "Sb", "Sb", "Sb", "Sb", "Sb", "Sb", "Sb"], "positions_A": [[-12.922, -2.046, 24.982], [-12.95, -0.001, 26.225], [-11.161, -1.022, 23.771], [-14.69, 1.004, 24.926], [-14.693, 3.052, 26.151], [-12.924, 1.998, 23.694], [-16.446, 4.064, 24.887], [-16.446, 6.088, 26.152], [-14.682, 5.09, 23.643], [-11.168, 1.016, 24.982], [-11.162, 3.082, 26.17], [-9.434, 2.007, 23.69], [-12.924, 4.064, 24.897], [-12.9, 6.089, 26.149], [-11.175, 5.079, 23.63], [-14.674, 7.115, 24.926], [-14.673, 9.124, 26.225], [-12.925, 8.173, 23.691], [-9.405, 4.068, 24.885], [-9.399, 6.098, 26.124], [-7.629, 5.07, 23.63], [-11.155, 7.118, 24.886], [-11.13, 9.133, 26.171], [-9.395, 8.145, 23.63], [-12.916, 10.171, 24.983], [-12.906, 12.224, 26.225], [-11.188, 11.2, 23.695], [-5.876, 4.062, 24.897], [-5.907, 6.079, 26.171], [-4.086, 5.096, 23.695], [-7.639, 7.108, 24.885], [-7.657, 9.134, 26.148], [-5.84, 8.114, 23.691], [-9.398, 10.168, 24.897], [-9.391, 12.206, 26.151], [-7.632, 11.177, 23.642], [-11.166, 13.226, 24.926], [-11.165, 15.276, 26.148], [-9.408, 14.233, 23.643], [-2.349, 8.137, 20.36], [-5.306, 5.084, 20.402], [-1.203, 4.036, 20.406], [-8.179, 2.025, 20.406], [-4.111, 1.017, 20.4], [0.009, 0.018, 20.402], [-7.034, -2.052, 20.402], [-6.473, 9.194, 20.406], [-9.396, 6.102, 20.451], [-9.956, 3.734, 18.878], [-4.116, 9.854, 18.846], [-8.786, -0.346, 18.846], [-7.065, 6.802, 18.878], [-2.953, 5.747, 18.846], [-7.644, -4.434, 18.878], [-5.86, 2.713, 18.831], [-1.767, 1.683, 18.831], [-4.705, -1.346, 18.83], [-10.57, 1.356, 16.48], [-4.698, 7.459, 16.48], [-9.395, -2.712, 16.48], [-7.634, 4.407, 16.48], [-3.523, 3.39, 16.48], [-8.221, -6.781, 16.48], [-6.459, 0.339, 16.48], [-2.349, -0.678, 16.48], [-5.285, -3.729, 16.48], [-5.872, -6.102, 14.938], [-8.808, -9.154, 14.938], [-8.221, 2.034, 14.938], [-2.936, -3.051, 14.938], [-11.157, -1.017, 14.938], [-7.047, -2.034, 14.938], [-5.285, 5.085, 14.938], [-9.983, -5.085, 14.938], [-4.11, 1.017, 14.938], [-9.983, 3.729, 12.585], [-4.11, 9.832, 12.585], [-8.808, -0.339, 12.585], [-7.047, 6.781, 12.585], [-2.936, 5.764, 12.585], [-7.634, -4.407, 12.585], [-5.872, 2.712, 12.585], [-1.762, 1.695, 12.585], [-4.698, -1.356, 12.585], [-5.285, -3.729, 11.044], [-8.221, -6.781, 11.044], [-7.634, 4.407, 11.044], [-2.349, -0.678, 11.044], [-10.57, 1.356, 11.044], [-6.459, 0.339, 11.044], [-4.698, 7.459, 11.044], [-9.395, -2.712, 11.044], [-3.523, 3.39, 11.044], [-5.872, -6.102, 8.659], [-8.808, -9.154, 8.659], [-8.221, 2.034, 8.659], [-2.936, -3.051, 8.659], [-11.157, -1.017, 8.659], [-7.047, -2.034, 8.659], [-5.285, 5.085, 8.659], [-9.983, -5.085, 8.659], [-4.11, 1.017, 8.659], [-4.698, -1.356, 7.111], [-7.634, -4.407, 7.111], [-7.047, 6.781, 7.111], [-1.762, 1.695, 7.111], [-9.983, 3.729, 7.111], [-5.872, 2.712, 7.111], [-4.11, 9.832, 7.111], [-8.808, -0.339, 7.111], [-2.936, 5.764, 7.111]]}}], "run_times": ["starting structure from the learned potential PET-MAD, 2 runs (93 to 111 atoms): 44 to 64 s each on 16 vCPUs (AMD EPYC).", "r²SCAN+rVV10 relaxation in our DFT code (93 atoms): 1,862 s on 16 vCPUs (Intel Xeon).", "r²SCAN+rVV10 single point in our DFT code, 2 runs (93 to 111 atoms): 145 to 291 s each on 60 vCPUs (Intel Xeon).", "r²SCAN+rVV10 single points on the whole and its two parts in our DFT code (93 atoms): 161 s on 16 vCPUs (AMD EPYC).", "r²SCAN+rVV10 relaxation in our DFT code (111 atoms): 703 s on 60 vCPUs (AMD EPYC).", "r²SCAN+rVV10 single points on the whole and its two parts in our DFT code (111 atoms): 151 s on 60 vCPUs (Intel Xeon)."]}